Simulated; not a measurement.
{"formula": "Zr2RuAg", "space_group": "P4/mmm", "property": "optical response and colour of a metal", "method": {"name": "r²SCAN", "program": "dft", "known_error": "In our tests on 21 metals, its reflectance near 633 nm missed the measured one by 4 percentage points in the median, but by 19 to 28 in copper, TiN and AuAl₂, and in an earlier test by 38 in VN."}, "notes": ["The spectrum is that of independent particles, without local fields or spin–orbit coupling. The free electrons' damping isn't calculated, but taken as 0.1 eV. The transitions between bands are smeared by 0.1 eV, and their lifetimes, which would smooth peaks and dips, are left out.", "A reflectance is a flat surface's at normal incidence, and the colour is that of its mirror reflection in daylight. They and ε are means over polarisations. The film is free-standing and has that mean ε, and the sunlight is AM1.5G. The sphere is far smaller than the wavelength, and a value for a range is a mean over photon energy.", "r²SCAN puts the filled d bands of Ag too high, so any transitions from them begin too low, in a true metal by some tenths of an eV.", "The lowest plasmon is taken as the first energy at which ε₁ rises through zero with an ε₂ under 2, or under 5 if that zero is sharp. The strongest peak of energy loss can lie far higher. Over 8 eV ε₁ often grazes zero, so the plasmon can be many eV wide, and another zero could have counted. Its energy hasn't been tested against measurement."], "values": {"unscreened_plasma_energy_of_free_electrons_eV": 4.54, "least_unscreened_plasma_energy_over_polarisations_eV": 3.71, "polarisation_of_plasmon_and_onset": "across c", "lowest_plasmon_eV": 12.5, "interband_onset_eV": null, "reflectance_percent": {"450 nm": 44, "550 nm": 49, "633 nm": 54, "650 nm": 56}, "permittivity_at_633_nm": {"ε1": -2.4, "ε2": 17}, "interband_ε2": {"0.5 eV": 54, "0.75 eV": 36, "1 eV": 36, "1.25 eV": 29, "1.5 eV": 23, "2 eV": 16, "3 eV": 13, "5 eV": 8.9}, "plasmonic_quality_−ε1/ε2_at_633_nm": 0.14, "colour_CIELAB": {"L*": 76, "a*": 2, "b*": 6, "C*": 6}, "sunlight_absorbed_by_an_opaque_piece_percent": 42, "daylight_through_a_10_nm_film_percent": 29, "width_of_hyperbolic_range_eV": 0.0, "absorption_of_a_small_sphere_in_water_um2_per_um3": {"400 to 700 nm": 16, "700 to 1350 nm": 5.5}, "mean_interband_ε2_from_800_to_2500_nm": 34}, "structure": {"cell": {"a": 3.226, "c": 7.215}, "sites": [["Zr", "2g", 0, 0, 0.2278], ["Ru", "1c", 0.5, 0.5, 0], ["Ag", "1d", 0.5, 0.5, 0.5]], "relaxed_in": "r²SCAN", "starting_structure": "a calculated one from the Alexandria database"}, "ground_state": {"method": "r²SCAN", "program": "dft", "energy_above_hull_meV_per_atom": 100, "magnetic_order": "none"}, "notes_on_the_results": {"notes": ["The free electrons' plasma energy is 4.54 eV (4.9 across c and 3.7 along c). The plasmon is given for light polarised across c, where the crystal conducts best. That polarisation's ε₁ first rises through zero at 1.60 eV, but with an ε₂ of 18 that is too damped to count as a plasmon. The lowest zero that is sharp, or has little loss, is the plasmon at 12.50 eV.", "Up to 8 eV, the mean ε₂ of the transitions between bands has a local peak of 17 at 4.2 eV. For light polarised across c, the ε₂ of the transitions between bands is already over 1 at 0.3 eV, the lowest energy that is looked at, so no onset is given. A clear window, in which it stays under 1 just above the plasmon, is looked for only where the plasmon lies under 5 eV.", "At 633 nm, depending on the polarisation, it reflects 53% across c and 57% along c, a contrast of 4 points.", "The absorption of a small sphere of it in water has no strong, clear peak between 0.5 and 5 eV, but rises to 60 μm² per μm³ by 5 eV. The sphere's plasmon needs ε₁ near −3.5 and a small ε₂.", "From 0.73 eV to 1.28 eV, ε₁ is negative for one polarisation and positive for another, and that is the widest of several such stretches. But to count as hyperbolic it has to be larger in size than ε₂ in both, and no such range is 0.05 eV wide. Within that stretch it comes nearest at 1.05 eV, where ε is −18 + 36i across c and 9.3 + 41i along c."]}, "run_times": {"this_property": ["r²SCAN single point with independent-particle optics (4 atoms, 768 k-points, 192-point k-mesh for the optics, 68 bands, k·p interpolation between the k-points): 45 s on 4 vCPUs (Intel Xeon)."]}}